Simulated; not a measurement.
{"formula": "TiVNi", "space_group": "P4/nmm", "property": "magnetic ground state among collinear orders", "method": {"name": "r²SCAN", "program": "dft", "known_error": "On metals of V to Ni other than oxides and halides in our tests, it told rightly whether a magnet has a net moment or is an antiferromagnet in 82 of 96, made strong magnets' net moments 14% too large on average, and gave moments to 13 of 22 that have no magnetic order. Its competing phases and elements may have used any of our builds. Put on one zero, their energies agreed within 0.13 meV per atom in nine of ten, but about one magnetic run in fifty ended in another state."}, "notes": ["The moments are spins alone, and a site's is that within a sphere whose radius is about 0.4 of its atom's shortest bond.", "Plain r²SCAN's moments in the antiferromagnetic metals that we tested were about right where the measured ones are large, but 1 to 2 μB too high where those are about 2 μB or less. Plain r²SCAN also gives moments, small or large, to many metals that have no magnetic order."], "caution": "Some of these results are doubtful; see the notes after them.", "structure": {"origin_choice": 2, "cell": {"a": 3.092, "c": 8.417}, "sites": [["Ti", "2c", 0.25, 0.25, 0.227], ["V", "2c", 0.25, 0.25, 0.5708], ["Ni", "2c", 0.25, 0.25, 0.9162]], "relaxed_in": "r²SCAN", "starting_structure": "a calculated one from the Alexandria database"}, "values": {"magnetic_order": "antiferromagnetic", "kind_of_order_is_decided_in_this_method": true, "net_moment_μB_per_formula_unit": 0.0, "site_moments_μB": {"Ti": [0.07, -0.07], "V": [0.59, -0.59]}, "list_of_orders": [{"order": "the ground state's order (spins opposed in half of the V–V pairs at 2.47 Å)", "energy_meV_per_magnetic_atom": -3.8}, {"order": "no moments", "energy_meV_per_magnetic_atom": 0}]}, "ground_state": {"method": "r²SCAN", "program": "dft", "energy_above_hull_meV_per_atom": 57}, "notes_on_the_results": {"notes": ["By their coarse meshes of k-points, the list's energies can be several meV off.", "Spins are opposed in half of the V–V pairs at 2.49 Å and in all at 3.09 Å. The spins form alternating (110) layers, 2.2 Å apart. Only some starts reach its moments, and DFT often gives such a metal moments that the real one lacks, so this one's may not be real.", "This is the lowest state found from nine collinear starts. The list's distances and energies, per V, are from rougher runs with fewer k-points, on the structure relaxed from parallel spins. With the two compared states relaxed and with the full k-points, this state lies 4.8 meV per V below the state without moments."]}}